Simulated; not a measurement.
{"step": "SiHCl* → SiH* + Cl*", "face": "CoSi(100)", "about": "Part of a network of reactions for the thermal atomic layer deposition of CoSi on itself. The slab was cut from the crystal at rev-vdW-DF2's lattice (a = 4.419 Å), and is 7.5 Å thick, with its lowest 50% of atoms held and Co and Si outermost. In rev-vdW-DF2 it had the lowest surface energy, by only 1 to 3%, of 29 endings of 6 low-index faces that aren't polar, each in its smallest cell, at chemical potentials midway between those of the film's equilibria with its two neighbouring solids. In rev-vdW-DF2's tests of this slab with Cl, CO and an adatom, a finer k-mesh than the energies' moved an energy of adsorption by up to 0.008 eV (0.5%), a wider cell (where the site was the same) by 0.005 eV (0.3%), and more held layers by 0.01 eV (0.7%), where the percentages are of those energies' mean size. The clean slab has no moment in rev-vdW-DF2, but r²SCAN+rVV10 has a magnetic state that is 20 meV an atom lower, which isn't used.", "method": "Plane-wave PAW DFT in our DFT code. rev-vdW-DF2 made the structures and vibrations, from starts that learned potentials proposed, and r²SCAN+rVV10, optB88-vdW and RPBE are single points on those structures. optB88-vdW is close kin to rev-vdW-DF2, so their agreement shows little, and RPBE has no dispersion, so it binds large fragments too weakly. A star marks what is adsorbed. Each fragment is alone in its cell on a clean face, where a film that grows is crowded and rough. Energies are electronic, with no zero-point energy unless they say so. The slab is Co48Si48, with its lowest 48 atoms held, in a cell of 1.17 nm² by 22.5 Å, with a dipole correction. Its k-mesh is 2×2 shifted for structures and 3×3 for energies, which are extrapolated from a Gaussian smearing of 0.2 eV. Each energy had a search for lower electronic states. rev-vdW-DF2's also tested for a magnet, and the other methods have spin only where it found one. Wavenumbers are with the slab held still, so by the reduced mass the stretch of a bond to one of its atoms is too low, by up to about half where that atom is much the lighter. Reactants and products are each at their lowest found, and apart, from runs that aren't among those timed here. Atoms count as bonded within 1.22 times the sum of their covalent radii plus 0.1 Å, and hollows of different stacking aren't told apart.", "search": "The learned potential PET-MAD began 18 scans and 40 guesses with the bonds half made, and refined the lowest, which it also tried at 24 other places. Another learned potential climbed from 32 copies of the lowest tops. DFT tried 4 of the lowest paths, and a lower one may exist. Moves between sites and conformers are taken to be faster than the step. One calculator jumped between all these structures, which is the likely cause of any warning on its trajectory's energy.", "known_errors": ["Against 15 barriers of small molecules on Ru, Rh, Ir and NiAl, derived from measurements (three are those of functionals that match molecular beams, one of them RPBE), the mean absolute error was 0.41 eV (46% of the mean size) in rev-vdW-DF2, 0.50 (55%) in r²SCAN+rVV10, 0.35 (39%) in optB88-vdW and 0.16 (18%) in RPBE. On average rev-vdW-DF2 put the 7 from the gas 0.56 eV (77%) too low, the 5 splittings on the surface 0.29 eV (31%) too low and the 3 recombinations 0.28 eV (22%) too high. In rev-vdW-DF2, 29 differences between them of over 0.2 eV (0.87 on average) were 58% off, and 86% had the right sign. So rev-vdW-DF2 missed our pass mark (0.2 eV and 25%, with differences under 50% off and 85% right in sign). RPBE met it. Trends between faces are barely tested. No measured case had a halogen, a precursor or a large ligand, or was on Mo or a silicide.", "A random 162 steps were searched again on PET-MAD alone, about three times as hard and from another seed. In rev-vdW-DF2 its top was over 0.1 eV lower (about 14% of a typical barrier) in 24, and that much higher in 11. Only 10 of the lower ones were converged saddles that lead to the products, and those were at most 0.5 eV lower.", "As a test of the program alone, VASP made r²SCAN+rVV10 single points on the same structures for 1099 steps of smaller fragments without spin. Its barriers differed from our DFT code's by a mean 0.004 eV (0.6% of their mean size), and by at most 0.03."], "outcome": "The top is a saddle that was converged on DFT's forces, with a negative curvature along its mode. DFT relaxations from its two sides gave the structures before and after it. Those could stop at 0.05 eV/Å, so either may be a shelf and no true minimum.", "top_above_the_reactants_eV": {"rev-vdW-DF2": 0.16, "r²SCAN+rVV10": 0.2, "optB88-vdW": 0.17, "RPBE": 0.2, "range": "0.04 eV, 22% of their mean size (0.04 eV without RPBE)"}, "reaction_energy_eV": {"rev-vdW-DF2": 0.15, "r²SCAN+rVV10": 0.2, "optB88-vdW": 0.16, "RPBE": 0.12, "range": "0.08 eV, 51% of their mean size (0.05 eV without RPBE)", "signs": "agree"}, "rates": {"about": "By transition-state theory, at kT/h over the highest in free energy of the top and the two sides, with no tunnelling, diffusion or count of equivalent paths. Where two fragments meet, a constant is per site, and is to be multiplied by both coverages. The adsorbate's atoms vibrate harmonically on a rigid slab, with imaginary modes and those under 50 cm⁻¹ raised to that, which understates the entropy of what is loosely bound.", "°C": [200, 300, 400], "forward": {"rev-vdW-DF2_zero_point_change_to_the_top_eV": -0.02, "rev-vdW-DF2_prefactor_over_the_top_at_300_°C_per_s": "3.2e+12", "log10_rate_constant_per_s": {"rev-vdW-DF2": [10.9, 11.2, 11.4], "r²SCAN+rVV10": [10.5, 10.9, 11.1], "optB88-vdW": [10.9, 11.2, 11.4], "RPBE": [10.5, 10.9, 11.2], "range": [0.4, 0.3, 0.3], "range_without_RPBE": [0.4, 0.3, 0.3]}}, "backward": {"rev-vdW-DF2_zero_point_change_to_the_top_eV": 0.03, "rev-vdW-DF2_prefactor_over_the_top_at_300_°C_per_s": "1.3e+12", "log10_rate_constant_per_s": {"rev-vdW-DF2": [11.6, 11.7, 11.8], "r²SCAN+rVV10": [11.7, 11.8, 11.8], "optB88-vdW": [11.7, 11.8, 11.8], "RPBE": [11.0, 11.2, 11.3], "range": [0.7, 0.6, 0.5], "range_without_RPBE": [0.1, 0.1, 0.0]}}}, "in_rev-vdW-DF2": {"apart": {"SiHCl*": "Si to 2 Co and 3 Si; Cl to 1 Co", "Cl*": "Cl to 1 Co and 1 Si", "SiH*": "Si to 2 Co and 2 Si; H to 1 Co"}, "along_the_path": {"before": {"eV_against_the_top_on_the_structures_mesh": -0.06, "parting_Si1–Cl3_Å": 2.34, "bonded": "Si to 2 Co and 2 Si; Cl to 1 Co"}, "top": {"eV_against_the_top_on_the_structures_mesh": 0.0, "parting_Si1–Cl3_Å": 2.7, "bonded": "Si to 2 Co and 2 Si; Cl to 1 Co and 1 Si"}, "after": {"eV_against_the_top_on_the_structures_mesh": -0.02, "parting_Si1–Cl3_Å": 3.07, "bonded": "Si to 2 Co and 1 Si; Cl to 1 Co and 1 Si"}}, "at_the_top": {"bonds_to_the_slab_Å": {"Si1–Co(s)": [2.22, 2.28], "Si1–Si(s)": [2.48, 2.9], "Cl3–Co(s)": [2.35], "Cl3–Si(s)": [2.51]}, "own_bonds_Å": {"Si1–H2": 1.5, "Si1–Cl3": 2.7}, "bader_charge_e": -0.18, "bader_charges_e": {"Si1": 1.0, "H2": -0.61, "Cl3": -0.57}, "work_function_eV": {"clean": 4.79, "with_it": 4.92}, "d_band_centre_of_the_bonded_atoms_when_clean_eV": -1.15, "largest_move_of_a_slab_atom_Å": 0.16, "wavenumbers_cm-1": "27i 112 146 199 207 325 473 597 2088", "structure_Å": "Si1 0.00 0.00 1.33; H2 0.63 -0.57 2.57; Cl3 1.29 2.26 2.04; Co(s) 0.77 -0.25 -0.80; Si(s) -0.34 1.98 -0.77; Si(s) -0.88 -1.91 0.01; Co(s) -1.74 0.33 -0.01; Si(s) 2.38 1.27 0.01; Co(s) 1.27 3.41 -0.01"}}, "run_times": ["a search for a fragment's poses with the learned potential PET-MAD (99 atoms): 226 s on 16 vCPUs (AMD EPYC).", "a search for a step's saddles with the learned potential PET-MAD (99 atoms): 659 s on 16 vCPUs (AMD EPYC).", "rev-vdW-DF2 search for a saddle and its ends in our DFT code, with the learned potential PET-MAD choosing the steps, 2 runs (99 atoms): 385 to 735 s each on 16 vCPUs (AMD EPYC).", "rev-vdW-DF2 relaxation of a slab in our DFT code (96 atoms): 26 s on 16 vCPUs (AMD EPYC).", "rev-vdW-DF2 single point on a slab in our DFT code, with a search for lower electronic states, 3 runs (96 to 99 atoms): 20 to 564 s each on 16 vCPUs (AMD EPYC).", "r²SCAN+rVV10 single point on a slab in our DFT code, with a search for lower electronic states, 2 runs (96 to 99 atoms): 140 to 221 s each on 16 vCPUs (AMD EPYC).", "optB88-vdW single point on a slab in our DFT code, with a search for lower electronic states, 2 runs (96 to 99 atoms): 38 to 56 s each on 16 vCPUs (AMD EPYC).", "RPBE single point on a slab in our DFT code, with a search for lower electronic states, 2 runs (96 to 99 atoms): 33 to 49 s each on 16 vCPUs (AMD EPYC).", "searches for saddles and their ends with a learned potential, and not DFT (99 atoms): 19 s on one shared H100.", "rev-vdW-DF2 force constants of an adsorbate by finite differences in our DFT code (99 atoms): 253 s on 16 vCPUs (AMD EPYC)."]}